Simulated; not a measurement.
{"formula": "Rb3Au3Sb2", "space_group": "R-3m", "property": "Seebeck coefficient against doping and temperature", "of": {"carriers": "holes"}, "method": {"name": "Boltzmann equation at a constant relaxation time, on HSE06's bands with spin–orbit coupling, as our own script fitted them to its levels and r²SCAN's", "program": "The DFT code and BoltzTraP2 26.3.1", "known_error": "In our only tests with gaps over 1 eV in r²SCAN, on three oxides and TiCoSb, whose gaps reach 2.2 eV, it fell short of all 14 measured coefficients, typically by a third."}, "notes": ["BoltzTraP2 interpolated the bands from 230 k-points that symmetry leaves distinct, and misses further points near the edges by about 1 meV.", "Each mass is that of one parabolic band with as many holes and the same conductivity or Seebeck coefficient.", "The values without an axis are for grains of all orientations side by side.", "While one sign of carrier conducts, the coefficient depends on how the relaxation time changes with energy, and not on its length. The second set of values has scattering in proportion to the density of states, which in doped crystals missed measurements by more, nearly always falling short, and sometimes had the wrong sign.", "The highest power factor is sought among the dopings of 10¹⁷ to 10²¹ per cm³ that give the coefficient the carriers' own sign, and leave the Fermi level within 0.5 eV of the gap.", "Doping only moves the Fermi level in the static crystal's bands, which is crude at 10²¹ per cm³. Phonon drag and polarons are left out, and whether the crystal can be so doped or so heated isn't calculated.", "The remaining notes are on the crystal's structure and ground state.", "The gap in r²SCAN+rVV10 is typically 20 to 30% too narrow, by our tests."], "caution": "Some of these results are doubtful; see the notes after them.", "structure": {"cell": {"a": 6.406, "c": 21.78}, "sites": [["Rb", "3a", 0, 0, 0], ["Rb", "6c", 0, 0, 0.4198], ["Au", "9d", 0.5, 0, 0.5], ["Sb", "6c", 0, 0, 0.255]], "relaxed_in": "r²SCAN+rVV10", "starting_structure": "a measured one from the Crystallography Open Database"}, "values": {"net_doping_per_cm3": [1e+18, 1e+19, 1e+20, 1e+21], "seebeck_coefficient_microvolt_per_K": {"300 K": [612, 414, 219, 48], "600 K": [678, 480, 282, 95], "900 K": [718, 521, 323, 134]}, "seebeck_coefficient_with_scattering_by_density_of_states_microvolt_per_K": {"300 K": [576, 378, 189, 32], "600 K": [648, 450, 253, 60], "900 K": [675, 485, 287, 91]}, "seebeck_coefficient_by_axis_microvolt_per_K": {"a": {"300 K": [617, 419, 225, 51], "600 K": [683, 485, 287, 99], "900 K": [722, 525, 328, 137]}, "c": {"300 K": [606, 408, 213, 44], "600 K": [672, 474, 276, 91], "900 K": [714, 516, 318, 130]}}, "conductivity_over_relaxation_time_1e18_per_ohm_m_s": {"300 K": [0.047, 0.47, 4.6, 35], "600 K": [0.039, 0.39, 3.8, 30], "900 K": [0.031, 0.31, 3.1, 25]}, "conductivity_over_relaxation_time_by_axis_1e18_per_ohm_m_s": {"a": {"300 K": [0.034, 0.34, 3.4, 28], "600 K": [0.03, 0.3, 2.9, 24], "900 K": [0.025, 0.24, 2.4, 20]}, "c": {"300 K": [0.073, 0.72, 7.0, 49], "600 K": [0.057, 0.57, 5.5, 42], "900 K": [0.045, 0.45, 4.4, 35]}}, "undoped_seebeck_coefficient_microvolt_per_K": {"900 K": -349}, "undoped_seebeck_coefficient_with_scattering_by_density_of_states_microvolt_per_K": {"900 K": -765}, "undoped_seebeck_coefficient_by_axis_microvolt_per_K": {"a": {"900 K": -547}, "c": {"900 K": 403}}, "undoped_conductivity_over_relaxation_time_1e18_per_ohm_m_s": {"900 K": 0.0015}, "undoped_conductivity_over_relaxation_time_by_axis_1e18_per_ohm_m_s": {"a": {"900 K": 0.0017}, "c": {"900 K": 0.00092}}, "undoped_carriers_of_each_sign_per_cm3": {"900 K": 1.4e+16}, "fermi_level_below_the_valence_band_top_eV": {"300 K": [-0.12, -0.06, 0.0, 0.13], "600 K": [-0.3, -0.18, -0.06, 0.11], "900 K": [-0.5, -0.32, -0.14, 0.08]}, "conductivity_mass_in_electron_masses": {"300 K": [0.6, 0.6, 0.61, 0.8], "600 K": [0.73, 0.73, 0.74, 0.94], "900 K": [0.9, 0.9, 0.92, 1.1]}, "seebeck_mass_in_electron_masses": {"300 K": [2.5, 2.5, 2.4, 1.6], "600 K": [2.1, 2.1, 2.0, 1.7], "900 K": [1.9, 1.9, 1.9, 1.7]}, "highest_power_factor_over_relaxation_time_1e10_W_per_m_K2_s": {"300 K": 24, "600 K": 39, "900 K": 50}, "doping_at_that_power_factor_per_cm3": {"300 K": 2e+20, "600 K": 3e+20, "900 K": 5e+20}, "seebeck_coefficient_at_that_power_factor_microvolt_per_K": {"300 K": 169, "600 K": 179, "900 K": 182}, "gap_of_these_bands_eV": 1.46}, "ground_state": {"method": "r²SCAN+rVV10", "program": "dft", "energy_above_hull_meV_per_atom": 0, "magnetic_order": "none"}, "notes_on_the_results": {"notes": ["The bands are r²SCAN's, corrected by a fit to HSE06's own levels at 34 k-points. Near the edges the fit misses a point that is left out of it by about 2 meV, on average.", "The bands have a gap of 1.46 eV, against a gap of 1.22 eV in r²SCAN with spin–orbit coupling.", "Within 0.3 eV of their top, the valence bands have maxima at the zone-boundary point k = (0, 0.5, 1) (3 valleys), at the zone-boundary point k = (0, 0, 1.5) (one valley, 0.18 eV lower) and at a point near k = (0.22, 0.24, 1.49) (6 valleys, 0.24 eV lower). Here k is in the reciprocal axes of the conventional cell. Valleys with a barrier of under 15 meV between them count as one.", "The undoped values hang on the gap, and the coefficient above all on the assumption that electrons and holes have the same relaxation time. At 900 K they hold only for a perfect crystal, since a real one's defects can outnumber so few carriers. At 900 K the coefficient can be tens of μV/K off, since the sums count no state over 18 kT from the Fermi level. At 300 and 600 K the gap is too wide for the sums to give them."]}, "run_times": {"this_property": ["r²SCAN single point, 2 runs (8 atoms): 7 s (50 k-points) and 18 s (196 k-points) on 4 vCPUs.", "r²SCAN single point with band energies, 2 runs (8 atoms, 50 k-points): 14 s (bands at 49 k-points) and 19 s (bands at 35 k-points) on 4 vCPUs.", "r²SCAN+SOC single point with band energies, 3 runs (8 atoms, 50 k-points): from 15 s (bands at 28 k-points) to 38 s (bands at 120 k-points) on 16 vCPUs (AMD EPYC), summing to 84 s.", "r²SCAN+SOC single point with band energies, 2 runs (8 atoms, 50 k-points): 16 s (bands at 4 k-points) and 18 s (bands at 7 k-points) on 4 vCPUs (AMD EPYC).", "Gaussian-process model of a hybrid's correction to the bands, 3 runs: 1 to 2 s each on 4 vCPUs (AMD EPYC), summing to 4 s.", "HSE06+SOC single point with band energies, 2 runs (8 atoms, 16 k-points, light settings): 94 s (bands at 12 k-points) and 2.5 min (bands at 18 k-points) on 16 vCPUs (AMD EPYC).", "BoltzTraP2, band interpolation and Boltzmann transport (8 atoms, 7 bands, 230 irreducible k-points): 5 s on 4 vCPUs (AMD EPYC).", "BoltzTraP2, band interpolation and search for valleys (8 atoms, 7 bands, 230 irreducible k-points): 3 s on 4 vCPUs (AMD EPYC).", "Together these used 95 vCPU-minutes."]}}